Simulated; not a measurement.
{"formula": "NiCu3", "space_group": "P4/mmm", "property": "electric field gradients and quadrupole couplings", "method": {"name": "r²SCAN", "program": "our DFT code", "known_error": "In our tests on 74 crystals, 83 quadrupole couplings of various elements lay typically 10% from the measured ones, and within 25% four times in five, though small ones can be far off."}, "notes": ["The gradients are for atoms at rest. Vzz is the tensor's principal value of largest size. A coupling is the size of eQVzz/h, for the isotope's tabulated quadrupole moment Q (Stone, IAEA, INDC(NDS)-0833, 2021). A site's number counts its element's sites in the structure's order.", "The gradient at Ni is less sure than the known error says. In our repeats of gradients over 0.3 × 10²¹ V/m² that passed our other checks, our DFT code's and VASP's sizes differed by over a quarter at 17 of 48 sites of Ni and 12 of 44 of Ir, against 4% of all others."], "caution": "Some of these results are doubtful; see the notes after them.", "structure": {"cell": {"a": 2.509, "c": 7.075}, "sites": [["Ni", "1a", 0, 0, 0], ["Cu", "1b", 0, 0, 0.5], ["Cu", "2h", 0.5, 0.5, 0.2452]], "relaxed_in": "r²SCAN", "starting_structure": "a calculated one from the Alexandria database"}, "values": {"sites": {"Ni": {"Vzz_1e21_V_per_m2": -1.36, "asymmetry": 0.0, "isotope": "61Ni", "quadrupole_coupling_size_MHz": 5.32, "highest_NQR_line_MHz": 2.66}, "Cu1": {"Vzz_1e21_V_per_m2": 0.05, "asymmetry": 0.0, "Vzz_axis": "along c", "isotope": "63Cu", "quadrupole_coupling_size_MHz": 0.263, "highest_NQR_line_MHz": 0.131}, "Cu2": {"Vzz_1e21_V_per_m2": -0.24, "asymmetry": 0.0, "Vzz_axis": "along c", "isotope": "63Cu", "quadrupole_coupling_size_MHz": 1.29, "highest_NQR_line_MHz": 0.646}}}, "ground_state": {"method": "r²SCAN", "program": "our DFT code", "energy_above_hull_meV_per_atom": 29, "magnetic_order": "none"}, "notes_on_the_results": {"notes": ["By Löwdin's projections, Cu1's d orbitals hold 9.80 electrons, and dxy + dx²−y² − (dxz + dyz)/2 − dz² is 0.00, with z along the axis of Vzz; Cu2's d orbitals hold 9.78 electrons, and dxy + dx²−y² − (dxz + dyz)/2 − dz² is 0.00, with z along the axis of Vzz. These counts move charge from anions to cations, so they compare only between sites with like neighbours, and to about 0.03 electron. A positive imbalance makes Vzz more positive, but uneven p orbitals, which aren't counted, often outweigh it.", "At Ni, a coarser mesh of k-points may change the gradient by up to a quarter, or by 0.04 × 10²¹ V/m² where it is small."]}, "run_times": {"this_property": ["Our DFT code, r²SCAN single point with electric field gradients (4 atoms, 21,296 k-points): 21 s on 16 vCPUs (AMD EPYC).", "Our DFT code, r²SCAN single point with electric field gradients (4 atoms, 8,192 k-points): 30 s on 4 vCPUs (AMD EPYC).", "Our DFT code, r²SCAN single point (4 atoms, 4,732 k-points): 22 s on 4 vCPUs (AMD EPYC).", "Together these used 9.1 vCPU-minutes."]}}